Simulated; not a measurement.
{"subject": "Diffusion of one Ta adatom on Mg(0001)", "series": ["Adatoms on Mg(0001), in which the adatom changes", "Ta adatoms on metals' close-packed faces, in which the substrate's metal changes"], "substrate": "The cell has Mg₆₄ and one adatom, in 12.71 × 12.71 Å at 60°, and is 23.2 Å high. It was cut from the hcp crystal (a = 3.177 Å in r²SCAN+rVV10, and r²SCAN+rVV10's c/a of 1.618), with close-packed rows along x, and its lowest 32 atoms are held. The clean slab was relaxed in each semilocal method, also from one random shake, which found nothing lower by over 0.02 eV. No other reconstruction was tried, whatever the real face does.", "method": {"r²SCAN+rVV10": "Plane-wave PAW in the DFT code, with a cutoff of 450 eV (the middle of a smooth one), 3 × 3 k-points centred on Γ, Gaussian smearing of 0.15 eV extrapolated to zero, and a dipole correction. Spin is collinear, with a free moment. Each site and saddle is converged to 0.03 eV/Å on DFT's own forces, and each saddle's DFT curvature along its path is negative or nearly zero, unless a doubt says otherwise. Forces had an SCF tolerance of 1e-6 eV an atom, which is looser than the default. Each energy had the default, and the program's search for lower electronic states.", "PBEsol": "Converged in the same way at its own lattice constant (-0.0%), with a cutoff of 420 eV. r²SCAN+rVV10's points didn't give its barriers, so it had a search of its own, from those paths.", "RPBE": "Converged in the same way at its own lattice constant (+1.7%), with a cutoff of 420 eV. Its points began at r²SCAN+rVV10's, and it had no search of its own for other sites or paths.", "search": "The learned potential PET-MAD-S v1.6.0 and then PET-OMat-S v1.0.0, corrected to this case's 26 r²SCAN+rVV10 points, proposed the structures. From 6 unlike places it found 2 sites and traced 3 paths between sites, and 1 exchange with one surface atom, of which DFT followed the lowest if it came within about 0.6 eV of the hops. Every energy here is DFT's, but which sites a saddle joins, and the stability of each point in other directions, rest on that corrected potential.", "left_out": "The energies have no zero-point or thermal part, and no spin–orbit coupling. The cell is neutral, and the surface has no defects but those named."}, "known_errors": ["Against 87 measured barriers on flat faces, mostly of metals, r²SCAN+rVV10's median error is 26% (0.08 eV), more often too high than too low, which misses our mark of 20%. Between cases that share an adatom or a substrate and differ by over 0.1 eV, it has the right order in 169 of 186 pairs, with a mean error of 47% of the mean difference. The measurements have errors too, and those of different laboratories sometimes differ severalfold. On the 67 that all three have, the median errors are 25% in r²SCAN+rVV10, 26% in PBEsol and 19% in RPBE.", "Against 26 measured adsorption energies of metal atoms, nearly all on metals, r²SCAN+rVV10's median error is 26% (0.53 eV; always guessing the measured median gives 15%), and it binds too strongly in 21. That misses our mark of 10%.", "A harder search from other starts, begun on another potential, was made for 24 random cases of this sort. It changed none of 31 barriers by over 0.03 eV, and 2 more had a value in only one of the searches. Rearranged structures are only met by chance, and it met one over 0.1 eV below the usual search's lowest in 1 of those cases. In one its lowest site was 1.6 eV (20%) higher.", "In 15 random cases on flat metals, two more layers with a finer k-mesh and more vacuum changed barriers by a mean of 0.01 eV (2% of their mean size) and at most 0.03 eV, and adsorption energies by a mean of 0.04 eV (1% or less of their mean size) and at most 0.14 eV. In 1 case the larger cell gave no barrier. In one more the two cells' lowest sites were unlike structures, 2.8 eV apart.", "In 11 random cases on flat metals, a wider cell changed barriers by a mean of 0.01 eV (3% of their mean size) and at most 0.07 eV, and adsorption energies by a mean of 0.04 eV (1% of their mean size) and at most 0.11 eV. In one more the two cells' lowest sites were unlike structures, 1.1 eV apart."], "meanings": "An adsorption energy is from the clean slab and the free atom, and is negative where the atom binds. A barrier for hopping is the highest saddle on the lowest route that was found from the adatom's lowest site to a copy of it, less that site's energy. A structure counts as rearranged, and not as a site, if an atom of the slab has left its place, or if the adatom lies over 2 Å below where it would touch the slab from above (by covalent radii).", "energies_eV": {"barrier for hopping, in the easiest direction": {"r²SCAN+rVV10": 0.056, "PBEsol": 0.057, "RPBE": 0.051}, "adsorption energy": {"r²SCAN+rVV10": -2.828, "PBEsol": -3.308, "RPBE": -2.496}, "energy after an exchange, from the adatom's lowest site": {"r²SCAN+rVV10": -2.627}}, "not_found": ["The barrier for exchange with a surface atom isn't given, as the searches disagree on the route. r²SCAN+rVV10's has its top at 0.59 eV, and at 0.41 in PBEsol, whose own search found another at 0.06. Which of them is right wasn't settled."], "agreement_between_methods": ["The barrier for hopping spans 0.006 eV among these 3 methods, or 11% of their mean size.", "The adsorption energy spans 0.812 eV among these 3 methods, or 28% of their mean size.", "They agree on the sign of each energy that more than one of them gives."], "rates_per_second": {"about": "At 25, 100, 250 and 400 °C, for crossing one copy of that saddle from the site that its barrier counts from, by transition-state theory with no tunnelling or recrossing. Every method takes r²SCAN+rVV10's prefactors, which treat the adatom alone, on a held slab, as a quantum harmonic oscillator. The prefactors haven't been checked against measurements, and an error of 0.1 eV in a barrier changes a rate 49-fold at 25 °C and 5.6-fold at 400 °C.", "hopping, in the easiest direction": {"prefactor": "1.3e12, 1.3e12, 1.3e12, 1.3e12 (from vibrations of 1.2, 1.9 and 2.8 THz at the site, and 1.7 and 2.9 THz across the saddle)", "note": "The barrier is under 3 kT from 25 °C in r²SCAN+rVV10, PBEsol and RPBE. The motion is then no longer by separate hops, and the rate is only a scale.", "r²SCAN+rVV10": "1.5e11, 2.3e11, 3.8e11, 5.0e11", "PBEsol": "1.4e11, 2.2e11, 3.7e11, 4.9e11", "RPBE": "1.8e11, 2.7e11, 4.2e11, 5.4e11", "fastest_over_slowest": "1.3, 1.2, 1.1, 1.1"}}, "routes_in_r²SCAN+rVV10": {"barrier for hopping, in the easiest direction": "Routes of this height span the whole plane. On the corrected potential one of them has 2 moves, of 1.3 and 1.8 Å, and advances by (-1.6, -2.8) Å."}, "sites_and_saddles_in_r²SCAN+rVV10": {"lowest site": {"place": "a bridge", "nearest_neighbours_A": "2 Mg at 2.76, 1 Mg at 3.03, 1 Mg at 3.18", "height_over_the_clean_slab's_outermost_atom_A": 1.83, "most_displaced_atom_of_the_slab": "Mg, by 0.34 Å", "adatom's_Hirshfeld_moment_muB": 3.28, "cell's_moment_muB": 3.56, "change_in_the_work_function_eV": -0.26, "atoms_around_the_adatom_A": "Ta 0.00 0.00 0.00; Mg -0.73 -1.60 -2.12; Mg 1.03 1.44 -2.12; Mg -2.13 1.24 -1.76; Mg 2.36 -1.36 -1.65; Mg -3.84 -1.46 -1.81; Mg -0.65 4.07 -1.81"}, "saddle of the hop": {"energy_over_the_lowest_site_eV": 0.056, "place": "0.8 Å from an hcp hollow (above an atom of the second layer)", "nearest_neighbours_A": "1 Mg at 2.67, 2 Mg at 2.93", "height_over_the_clean_slab's_outermost_atom_A": 1.78, "most_displaced_atom_of_the_slab": "Mg, by 0.62 Å", "adatom's_Hirshfeld_moment_muB": 3.26, "cell's_moment_muB": 3.61, "change_in_the_work_function_eV": -0.24, "adatom's_rough_share_of_the_motion_along_the_path": 0.72, "atoms_around_the_adatom_A": "Ta 0.00 0.00 0.00; Mg -1.10 -0.63 -2.35; Mg 2.29 -0.46 -1.77; Mg 0.74 2.22 -1.77; Mg 0.65 -3.06 -1.58; Mg -2.33 2.10 -1.58"}, "saddle of the exchange, whose barrier isn't given": {"energy_over_the_lowest_site_eV": 0.588, "nearest_neighbours_A": "2 Mg at 2.65, 1 Mg at 2.66", "height_over_the_clean_slab's_outermost_atom_A": 0.67, "most_displaced_atom_of_the_slab": "Mg, by 0.72 Å", "adatom's_Hirshfeld_moment_muB": 2.76, "cell's_moment_muB": 2.89, "change_in_the_work_function_eV": -0.08, "adatom's_rough_share_of_the_motion_along_the_path": 0.69, "atoms_around_the_adatom_A": "Ta 0.00 0.00 0.00; Mg -0.02 -2.45 -1.02; Mg 2.11 1.25 -1.01; Mg -2.13 1.24 -0.99; Mg 2.95 -1.70 -0.52; Mg -2.99 -1.70 -0.52; Mg -0.01 3.46 -0.52; Mg 1.53 -0.88 -3.22; Mg -1.56 -0.88 -3.22; Mg -0.01 1.80 -3.22"}, "end of the exchange": {"energy_over_the_lowest_site_eV": -2.627, "nearest_neighbours_A": "1 Mg at 2.66, 3 Mg at 2.89, 6 Mg at 3.05", "height_over_the_clean_slab's_outermost_atom_A": -0.5, "most_displaced_atom_of_the_slab": "Mg, by 2.16 Å, with its neighbours 1 Ta at 2.66 Å", "place": "in the place of the atom that it pushed out", "adatom's_Hirshfeld_moment_muB": 0.92, "cell's_moment_muB": 1.26, "change_in_the_work_function_eV": -0.42, "atoms_around_the_adatom_A": "Ta 0.00 0.00 0.00; Mg 0.00 0.00 2.66; Mg -1.62 0.93 -2.20; Mg 1.62 0.93 -2.20; Mg 0.00 -1.87 -2.20; Mg 1.52 2.60 0.52; Mg -1.52 2.60 0.52; Mg 3.01 0.01 0.51; Mg -3.01 0.01 0.51; Mg 1.49 -2.61 0.52; Mg -1.49 -2.61 0.52; Mg 0.00 3.60 -2.11; Mg 3.12 -1.80 -2.11; Mg -3.12 -1.80 -2.11"}, "other site 1": {"energy_over_the_lowest_site_eV": 0.062, "nearest_neighbours_A": "1 Mg at 2.57", "height_over_the_clean_slab's_outermost_atom_A": 1.63, "most_displaced_atom_of_the_slab": "Mg, by 0.95 Å, with its neighbours 1 Ta at 2.57, 3 Mg at 2.77 Å", "adatom's_Hirshfeld_moment_muB": 3.11, "cell's_moment_muB": 3.61, "change_in_the_work_function_eV": -0.15, "atoms_around_the_adatom_A": "Ta 0.00 0.00 0.00; Mg -0.03 -0.01 -2.57; Mg 3.00 0.00 -1.44; Mg 1.50 2.60 -1.44; Mg 1.49 -2.62 -1.44; Mg -1.53 2.61 -1.44; Mg -1.52 -2.62 -1.44; Mg -3.03 0.00 -1.44"}}, "in_the_other_searches": {"PBEsol": {"lowest site": {"nearest_neighbours_A": "1 Mg at 2.57", "size_of_the_adatom's_moment_muB": 2.46}, "saddle of the easiest hop": {"place": "0.7 Å from a bridge", "nearest_neighbours_A": "1 Mg at 2.66, 1 Mg at 2.87, 1 Mg at 2.95", "size_of_the_adatom's_moment_muB": 2.8}}}, "clean_surface": {"work_function_eV": {"r²SCAN+rVV10": 3.96, "PBEsol": 3.86, "RPBE": 3.73}}, "free_atom": {"moment_muB": {"r²SCAN+rVV10": 3.0, "PBEsol": 3.0, "RPBE": 3.0}}, "run_times": ["r²SCAN+rVV10 relaxation of a bulk metal in the DFT code (2 atoms): 15 s on 8 vCPUs (AMD EPYC).", "r²SCAN+rVV10 relaxation of a clean slab (64 atoms): 142 s on 16 vCPUs (AMD EPYC).", "search for sites and paths on the learned potential PET-MAD-S v1.6.0 (65 atoms): 48 s on 8 vCPUs (Intel Xeon).", "r²SCAN+rVV10 single points that steer the search in the DFT code, 7 runs (65 atoms): 11 to 19 s each on one H100.", "search for sites and paths on the learned potential PET-OMat-S v1.0.0, corrected to the DFT points so far, 8 runs (65 atoms): 111 to 247 s each on 8 vCPUs (AMD EPYC, Intel Xeon).", "r²SCAN+rVV10 points that settle a minimum, and its search for lower states, in the DFT code, 3 runs (65 atoms): 34 to 39 s each on one H100.", "r²SCAN+rVV10 points that settle a saddle, and its search for lower states, in the DFT code, 4 runs (65 atoms): 34 to 55 s each on one H100.", "r²SCAN+rVV10 single point of a clean slab, with the search for lower states, in the DFT code (64 atoms): 157 s on 16 vCPUs (AMD EPYC).", "r²SCAN+rVV10 states of a free atom in the DFT code (1 atoms): 49 s on 8 vCPUs (AMD EPYC).", "r²SCAN+rVV10 single points for the adatom's vibrations in the DFT code, 2 runs (65 atoms): 31 s each on one H100.", "PBEsol relaxation of a bulk metal in the DFT code (2 atoms): 7 s on 8 vCPUs (AMD EPYC).", "PBEsol relaxation of a clean slab, 2 runs (64 atoms): 26 to 138 s each on 16 vCPUs (AMD EPYC, Intel Xeon).", "PBEsol single point of a clean slab, with the search for lower states, in the DFT code (64 atoms): 162 s on 16 vCPUs (Intel Xeon).", "PBEsol states of a free atom in the DFT code (1 atoms): 16 s on 8 vCPUs (AMD EPYC).", "PBEsol points that settle a minimum, and its search for lower states, in the DFT code, 3 runs (65 atoms): 27 to 38 s each on one H100.", "PBEsol points that settle a saddle, and its search for lower states, in the DFT code, 5 runs (65 atoms): 29 to 50 s each on one H100.", "PBEsol single points that steer the search in the DFT code, 2 runs (65 atoms): 11 to 13 s each on one H100.", "RPBE relaxation of a bulk metal in the DFT code (2 atoms): 7 s on 8 vCPUs (AMD EPYC).", "RPBE relaxation of a clean slab, 2 runs (64 atoms): 17 to 274 s each on 16 vCPUs (AMD EPYC, Intel Xeon).", "RPBE single point of a clean slab, with the search for lower states, in the DFT code (64 atoms): 136 s on 16 vCPUs (AMD EPYC).", "RPBE states of a free atom in the DFT code (1 atoms): 17 s on 8 vCPUs (AMD EPYC).", "RPBE points that settle a minimum, and its search for lower states, in the DFT code, 2 runs (65 atoms): 24 to 40 s each on one H100.", "RPBE points that settle a saddle, and its search for lower states, in the DFT code, 3 runs (65 atoms): 27 to 40 s each on one H100."]}